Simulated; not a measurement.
{"formula": "BaHg4", "space_group": "I4/mmm", "property": "electric field gradients and quadrupole couplings", "method": {"name": "r²SCAN", "program": "dft", "known_error": "These runs use's own PAW data, which differ from the ground state's."}, "notes": ["The gradients are for atoms at rest. Vzz is the tensor's principal value of largest size. A coupling is the size of eQVzz/h, for the isotope's tabulated quadrupole moment Q (Stone, IAEA, INDC(NDS)-0833, 2021).", "Spin–orbit coupling is left out, which can move the gradients at and beside Hg. In our tests it moved some heavy elements' by next to nothing, and Bi's in Bi₂Se₃ by over half.", "We haven't compared a gradient at Hg with measurement, so the known error doesn't cover it."], "caution": "Some of these results are doubtful; see the notes after them.", "values": {"sites": {"Ba": {"Vzz_1e21_V_per_m2": -4.75, "asymmetry": 0.0, "isotope": "137Ba", "quadrupole_coupling_size_MHz": 27.1, "highest_NQR_line_MHz": 13.6}, "Hg": {"Vzz_1e21_V_per_m2": 13.7, "asymmetry": 0.61, "Vzz_axis": "along c", "isotope": "201Hg", "quadrupole_coupling_size_MHz": 128, "highest_NQR_line_MHz": 68.0}}}, "structure": {"cell": {"a": 7.18, "c": 5.575}, "sites": [["Ba", "2a", 0, 0, 0], ["Hg", "8j", 0.2002, 0.5, 0]], "relaxed_in": "r²SCAN", "starting_structure": "a calculated one from the Alexandria database"}, "ground_state": {"method": "r²SCAN", "program": "dft", "energy_above_hull_meV_per_atom": 0, "magnetic_order": "none"}, "notes_on_the_results": {"notes": ["At Ba, a coarser mesh of k-points may change the gradient by up to a quarter, or by 0.04 × 10²¹ V/m² where it is small.", "The remaining notes are on the crystal's structure and ground state.", "The crystal's relaxation began in space group I4/m with 5 atoms in the primitive cell, and ended within 0.03 Å of the higher symmetry of space group I4/mmm."]}, "run_times": {"this_property": ["r²SCAN single point with electric field gradients (5 atoms, 2,560 k-points): 61 s on 4 vCPUs (Intel Xeon).", "r²SCAN single point with electric field gradients on a coarser k-mesh as a check (5 atoms, 1,372 k-points): 38 s on 4 vCPUs (Intel Xeon).", "Together these used 6.6 vCPU-minutes."]}}